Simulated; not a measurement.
{"formula": "Cu2Zn3", "space_group": "P-3m1", "property": "optical response and colour of a metal", "method": {"name": "r²SCAN", "program": "dft", "known_error": "In our tests on 21 metals, its reflectance near 633 nm missed the measured one by 4 percentage points in the median, but by 19 to 28 in copper, TiN and AuAl₂, and in an earlier test by 38 in VN."}, "notes": ["The spectrum is that of independent particles, without local fields or spin–orbit coupling. The free electrons' damping isn't calculated, but taken as 0.1 eV. The transitions between bands are smeared by 0.1 eV, and their lifetimes, which would smooth peaks and dips, are left out.", "A reflectance is a flat surface's at normal incidence, and the colour is that of its mirror reflection in daylight. They and ε are means over polarisations. The film is free-standing and has that mean ε, and the sunlight is AM1.5G. The sphere is far smaller than the wavelength, and a value for a range is a mean over photon energy. The dip is the lowest clear local minimum from 390 to 750 nm, and its place is only rough.", "r²SCAN puts the filled d bands of Cu too high, so any transitions from them begin too low, in a true metal by some tenths of an eV.", "The lowest plasmon is taken as the first energy at which ε₁ rises through zero with an ε₂ under 2, or under 5 if that zero is sharp. The strongest peak of energy loss can lie far higher. Over 8 eV ε₁ often grazes zero, so the plasmon can be many eV wide, and another zero could have counted. Its energy hasn't been tested against measurement."], "caution": "The crystal's structure or ground state is in some doubt; see the notes after the results.", "structure": {"cell": {"a": 4.059, "c": 4.954}, "sites": [["Cu", "2d", "1/3", "2/3", 0.1385], ["Zn", "1a", 0, 0, 0], ["Zn", "2d", "1/3", "2/3", 0.6358]], "relaxed_in": "r²SCAN", "starting_structure": "a calculated one from the Alexandria database"}, "values": {"unscreened_plasma_energy_of_free_electrons_eV": 8.48, "least_unscreened_plasma_energy_over_polarisations_eV": 8.18, "polarisation_of_plasmon_and_onset": "none, as they are those of the mean ε", "lowest_plasmon_eV": 11.59, "interband_onset_eV": null, "reflectance_percent": {"450 nm": 51, "550 nm": 74, "633 nm": 80, "650 nm": 81}, "permittivity_at_633_nm": {"ε1": -18, "ε2": 10}, "dip_in_reflectance": {"wavelength_nm": 420, "reflectance_percent": 47}, "interband_ε2": {"0.5 eV": 58, "0.75 eV": 18, "1 eV": 6.3, "1.25 eV": 3.6, "1.5 eV": 18, "2 eV": 8.4, "3 eV": 10, "5 eV": 5.1}, "plasmonic_quality_−ε1/ε2_at_633_nm": 1.8, "colour_CIELAB": {"L*": 88, "a*": -3, "b*": 17, "C*": 17}, "sunlight_absorbed_by_an_opaque_piece_percent": 22, "daylight_through_a_10_nm_film_percent": 35, "width_of_hyperbolic_range_eV": 0.0, "absorption_of_a_small_sphere_in_water_um2_per_um3": {"400 to 700 nm": 22, "700 to 1350 nm": 2.6}, "mean_interband_ε2_from_800_to_2500_nm": 16}, "ground_state": {"method": "r²SCAN", "program": "dft", "energy_above_hull_meV_per_atom": 85, "magnetic_order": "none"}, "notes_on_the_results": {"notes": ["The free electrons' plasma energy is 8.48 eV (8.6 across c and 8.2 along c). With the transitions between bands, the lowest plasmon lies at 11.59 eV, where the mean ε₁ rises through zero and ε₂, with the free electrons' part, is 1.3.", "Up to 8 eV, the mean ε₂ of the transitions between bands has local peaks of 18 at 1.6 eV and 12 at 3.3 eV. It is already over 1 at 0.3 eV, the lowest energy that is looked at, so no onset is given. A clear window, in which it stays under 1 just above the plasmon, is looked for only where the plasmon lies under 5 eV.", "At 633 nm, depending on the polarisation, it reflects 81% across c and 79% along c, a contrast of 3 points by the unrounded values.", "Between 0.5 and 5 eV, a small sphere of it in water absorbs with its most prominent peak at 2.72 eV, where its cross-section for each volume is 40 μm² per μm³ and ε is −4.7 + 6.5i for the polarisation that absorbs most. By 5 eV that cross-section has risen further, to 103. The sphere's plasmon needs ε₁ near −3.5 and a small ε₂.", "The remaining notes are on the crystal's structure and ground state.", "Another structure of this formula, one from Alexandria in space group Fdd2, lies 25 meV per atom below the crystal."]}, "run_times": {"this_property": ["r²SCAN single point with independent-particle optics (5 atoms, 972 k-points, 62 bands, k·p interpolation between the k-points): 54 s on 4 vCPUs (Intel Xeon)."]}}